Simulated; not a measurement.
{"formula": "Cu2MnGeTe2S2", "space_group": "Fmm2", "property": "magnetic ground state among collinear orders", "method": {"name": "r²SCAN", "program": "dft", "known_error": "On insulators without a U in our tests, it told rightly whether a magnet has a net moment or is an antiferromagnet in 124 of 135, missed measured ordered moments by 0.4 μB on average, and gave an order to 9 of 22 that really have none. Its competing phases and elements may have used any of our builds. Put on one zero, their energies agreed within 0.13 meV per atom in nine of ten, but about one magnetic run in fifty ended in another state."}, "notes": ["The moments are spins alone, and a site's is that within a sphere whose radius is about 0.4 of its atom's shortest bond.", "The values with spin–orbit coupling rest on a further run, with no atom moved and the spins started along c. All the others leave it out."], "caution": "Some of these results are doubtful; see the notes after them.", "values": {"magnetic_order": "antiferromagnetic", "kind_of_order_is_decided_in_this_method": true, "net_moment_μB_per_formula_unit": 0.0, "site_moments_μB": {"Mn": [4.16, -4.16]}, "with_spin_orbit": {"sizes_of_spin_moments_μB": {"Mn": 4.16}}, "without_it_on_the_same_k_points": {"sizes_of_spin_moments_μB": {"Mn": 4.16}}, "list_of_orders": [{"order": "the ground state's order (spins opposed in half of the Mn–Mn pairs at 5.73 Å and half at 6.91 Å)", "energy_meV_per_magnetic_atom": -15.8}, {"order": "spins opposed in none of the Mn–Mn pairs at 5.73 Å and all at 6.91 Å", "energy_meV_per_magnetic_atom": -6.8}, {"order": "spins opposed in all of the Mn–Mn pairs at 5.73 Å and half at 6.91 Å", "energy_meV_per_magnetic_atom": -6.8}, {"order": "parallel spins", "energy_meV_per_magnetic_atom": 0}]}, "structure": {"cell": {"a": 8.095, "b": 8.122, "c": 11.183}, "sites": [["Cu", "8b", 0.25, 0.25, 0], ["Mn", "4a", 0, 0, 0.1909], ["Ge", "4a", 0, 0, 0.7198], ["Te", "8c", 0, 0.246, 0.3574], ["S", "8d", 0.2284, 0, 0.5955]], "relaxed_in": "r²SCAN", "starting_structure": "a calculated one from the Open Quantum Materials Database"}, "ground_state": {"method": "r²SCAN", "program": "dft", "energy_above_hull_meV_per_atom": 84}, "notes_on_the_results": {"notes": ["By their coarse meshes of k-points, the list's energies can be several meV off.", "Spins are opposed in half of the Mn–Mn pairs at 5.73 Å and in half at 6.91 Å. The spins form alternating (111) layers, 5.1 Å apart.", "This is the lowest state found from five collinear starts. The list's distances and energies, per Mn, are from rougher runs with fewer k-points, on the structure relaxed from parallel spins. With the full k-points, and relaxed only where that promised a gain, this state lies 15.6 meV per Mn below parallel spins. Relaxing this order promised next to no gain, so its structure is the one to which the parallel start relaxed.", "Without a U, the gap in r²SCAN of a compound with moments on an open d shell can be several times too narrow."]}}